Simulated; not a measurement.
{"formula": "Zn3SeS2", "space_group": "Cc", "property": "surface energy and band edges", "of": {"face": "(1 3 -3)", "terminations": ["Zn3SeS2, with Zn3SeS2 at 1.94 Å beneath it as cut", "Zn3SeS2, with Zn3SeS2 at 1.94 Å beneath it as cut"]}, "method": {"name": "r²SCAN on a slab, with HSE06 for the band edges that are marked so", "program": "dft", "known_error": "In our tests on ten faces, ionisation energies were on average 0.4 eV off in HSE06 and 0.8 in r²SCAN, and up to 1.1 and 1.7 too low (MgO), and seven faces' affinities 0.3 and 0.4 eV off on average, and up to 0.9 and 1.2; the surface energy is untested."}, "notes": ["The cut breaks 6.3 Zn–S (2.33 to 2.35 Å) and 3.1 Zn–Se (2.43 to 2.44 Å) bonds per nm², for the two new faces together.", "The slab's two sides end in the same planes, but their atoms may lie differently, so its energy and stress are their means, and any pair of numbers has one for each.", "The slab is bare and stoichiometric. A learned potential (PET-OMat) chose its cut and starting positions, from which r²SCAN relaxed it, with its middle held. A reconstruction may have been missed.", "The remaining notes are on the crystal's structure and ground state.", "The gap in r²SCAN is typically 20 to 30% too narrow, by our tests."], "structure": {"cell": {"a": 6.712, "b": 11.63, "c": 6.71, "beta": 109.46}, "sites": [["Zn", "4a", 0, 0.0828, 0], ["Zn", "4a", 0.0152, 0.2437, 0.5009], ["Zn", "4a", 0.0183, 0.4102, 0.0132], ["Se", "4a", 0.386, 0.0848, 0.1288], ["S", "4a", 0.3857, 0.2524, 0.6301], ["S", "4a", 0.3865, 0.417, 0.1297]], "relaxed_in": "r²SCAN", "starting_structure": "a calculated one from the Alexandria database", "slab": {"atoms": 108, "thickness_A": 17.4, "surface_cell": {"a": 11.63, "b": 11.63, "gamma": 109.5}}}, "values": {"mean_surface_energy_J_per_m2": 0.5, "ionisation_energy_eV": [6.17, 6.17], "electron_affinity_eV": [3.8, 3.8], "ionisation_energy_hse06_eV": [6.57, 6.57], "electron_affinity_hse06_eV": [3.58, 3.58], "mean_tensile_surface_stress_averaged_over_directions_N_per_m": 0.3, "outer_atoms_move_out_from_slab_middle_A": [{"Zn": -0.45, "Se": 0.23, "S": 0.09}, {"Zn": -0.45, "Se": 0.23, "S": 0.09}]}, "ground_state": {"method": "r²SCAN", "program": "dft", "energy_above_hull_meV_per_atom": 6, "magnetic_order": "none"}, "run_times": {"this_property": ["The learned potential PET-OMat, first guess at the structure, which DFT may not use (12 atoms): 11 s on 4 vCPUs (AMD EPYC).", "The learned potential PET-OMat, screening and relaxations of candidate slabs, 3 runs (at most 128 atoms): from 59 s (1 face) to 4.8 min (15 faces) on 16 vCPUs (AMD EPYC), summing to 7.4 min.", "r²SCAN relaxation in a fixed cell, 2 runs (cell with vacuum, 3 steps): 30 s (24 atoms, 9 k-points) and 2.2 min (72 atoms, 4 k-points) on 4 vCPUs.", "r²SCAN relaxation in a fixed cell (72 atoms, 4 k-points, cell with vacuum, 4 steps): 55 s on 16 vCPUs (AMD EPYC).", "r²SCAN single point, 5 runs: from 11 s (12 atoms, 52 k-points) to 1.8 min (72 atoms, 4 k-points, cell with vacuum) on 4 vCPUs (Intel Xeon), summing to 2.9 min.", "r²SCAN single point (72 atoms, 4 k-points, cell with vacuum): 34 s on 16 vCPUs (AMD EPYC).", "r²SCAN relaxation in a fixed cell, 3 runs (cell with vacuum, 4 steps): from 20 s (36 atoms, 9 k-points) to 96 s (108 atoms, 4 k-points) on 16 vCPUs (AMD EPYC), summing to 3.5 min.", "r²SCAN single point, 2 runs (cell with vacuum): 16 s (24 atoms, 4 k-points) and 50 s (36 atoms, 9 k-points) on 4 vCPUs (AMD EPYC).", "r²SCAN single point, 6 runs (4 k-points, cell with vacuum): from 33 s (72 atoms) to 74 s (108 atoms) on 16 vCPUs (AMD EPYC), summing to 5.2 min.", "r²SCAN single point with band energies, 3 runs (cell with vacuum): from 35 s (36 atoms, 9 k-points, bands at 20 k-points) to 3.8 min (108 atoms, 4 k-points, bands at 14 k-points) on 16 vCPUs (AMD EPYC), summing to 7.8 min.", "r²SCAN single point with band energies, 2 runs (12 atoms, bands at 1 k-point): 10 s (3×3×3 k-mesh) and 12 s (36 k-points) on 4 vCPUs (AMD EPYC).", "HSE06 single point with band energies (12 atoms, 36 k-points, bands at 1 k-point): 15 s on 16 vCPUs (AMD EPYC).", "HSE06 single point, 3 runs (4 k-points, cell with vacuum): from 35 s (24 atoms) to 4.3 min (72 atoms) on 16 vCPUs (AMD EPYC), summing to 8.6 min.", "Together these used 9.6 vCPU-hours.", "These runs were for 3 cuts of its faces together."]}}